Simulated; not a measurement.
{"series": "Pt on In's site in different crystals", "what_changes": "the host, in order of its band gap", "about": "These values are gathered from the members' own records, and the series may have further members that aren't given here. A pair of members is compared in the methods that have both. The methods disagree on it if two put it in opposite orders, each by more than any stated margin, and it's otherwise too close to tell if one is within that margin. Signs are counted likewise. A percentage is null where the mean size is within the margin. Agreement between methods doesn't show that they're right.", "quantities": [{"quantity": "the donor level, at which it stops being positive, in eV below the conduction-band bottom", "methods_and_checks": ["Each member is one guest atom in a supercell at one k-point, corrected for the cell's size, and usually by a larger cell in r²SCAN, which in narrow gaps has four. With VASP its structures were searched for in PBEsol and relaxed in r²SCAN, with rVV10 where that is named. The hybrids HSE06 and DD-RSH-CAM, in our DFT code, start mainly from those and from each other's, and r²SCAN's levels are set against HSE06's band edges, so the three aren't independent. Spin–orbit coupling is left out. Where an element has several sites, members may be on different ones. A value that isn't settled is left out, and the members' own records have further doubts. On 104 measured levels r²SCAN was 14% of the gap off on average, which passed our mark. It missed on 3d metals on a site and in Ge. On 105 measured levels HSE06 was 13% of the gap off on average, which passed our mark. It missed on 3d metals on a site, on interstitials and in Ge. On 98 measured levels DD-RSH-CAM was 16% of the gap off on average, which passed our mark. It missed on 3d metals on a site, on interstitials, in Ge, on single acceptors, on interstitial hydrogen and on 3d metals. The tests of the method as it's run here weren't blind: the calculation, and our rules for which values count, were refined after results on those cases had been seen, though nothing was fitted to them. In earlier blind tests against measurement, all three passed our mark on hydrogen and missed it on single donors, and r²SCAN passed it on 3d metals and missed it on single acceptors. A level in the gap is never negative, so the tally of signs says nothing here."], "members": [{"member": "InN (P6_3mc)", "note": "None is counted, though there may be one, in r²SCAN. It isn't settled in HSE06 and DD-RSH-CAM."}, {"member": "InSb (F-43m)", "note": "It isn't settled in DD-RSH-CAM.", "r²SCAN+rVV10": 0.12, "HSE06": 0.23}, {"member": "InAs (F-43m)", "r²SCAN+rVV10": 0.13, "HSE06": 0.17, "DD-RSH-CAM": 0.25}, {"member": "In3AlAs4 (P-43m)", "r²SCAN+rVV10": 0.75, "HSE06": 0.82, "DD-RSH-CAM": 0.92}, {"member": "InP (F-43m)", "r²SCAN+rVV10": 0.96, "HSE06": 1.04, "DD-RSH-CAM": 1.02}, {"member": "ZnInGaO4 (R3m)", "note": "It rests on a trapped carrier's orbital in r²SCAN. It isn't settled in HSE06 and DD-RSH-CAM.", "r²SCAN": 0.37}, {"member": "InAl3As4 (P-43m)", "r²SCAN": 1.61, "HSE06": 1.66, "DD-RSH-CAM": 1.72}, {"member": "InAlP2 (P-4m2)", "r²SCAN": 1.71, "HSE06": 1.8, "DD-RSH-CAM": 1.84}, {"member": "InAl3P4 (P-43m)", "r²SCAN": 1.75, "HSE06": 1.85, "DD-RSH-CAM": 1.9}, {"member": "InAl7N8 (Cm)", "r²SCAN": 2.87, "HSE06": 3.05, "DD-RSH-CAM": 3.39}], "agreement": {"margin": 0.05, "all methods": {"on_each_member's_sign": {"agree": 8, "disagree": 0}, "on_each_pair's_order": {"agree": 22, "disagree": 0, "too_close_to_tell": 2}}, "DD-RSH-CAM against HSE06": {"on_each_member's_sign": {"agree": 7, "disagree": 0}, "on_each_pair's_order": {"agree": 20, "disagree": 0, "too_close_to_tell": 1}, "mean_difference": 0.0929, "mean_absolute_difference_as_percent_of_the_mean_size": 6.6, "mean_absolute_difference_in_changes_between_members_as_percent_of_their_mean_size": 10.7}, "r²SCAN against HSE06": {"on_each_member's_sign": {"agree": 4, "disagree": 0}, "on_each_pair's_order": {"agree": 5, "disagree": 0, "too_close_to_tell": 1}, "mean_difference": -0.105, "mean_absolute_difference_as_percent_of_the_mean_size": 5.0, "mean_absolute_difference_in_changes_between_members_as_percent_of_their_mean_size": 9.5}, "r²SCAN+rVV10 against HSE06": {"on_each_member's_sign": {"agree": 4, "disagree": 0}, "on_each_pair's_order": {"agree": 5, "disagree": 0, "too_close_to_tell": 1}, "mean_difference": -0.075, "mean_absolute_difference_as_percent_of_the_mean_size": 13.3, "mean_absolute_difference_in_changes_between_members_as_percent_of_their_mean_size": 6.9}}}, {"quantity": "the acceptor level, at which it turns negative, in eV above the valence-band top", "methods_and_checks": ["Each member is one guest atom in a supercell at one k-point, corrected for the cell's size, and usually by a larger cell in r²SCAN, which in narrow gaps has four. With VASP its structures were searched for in PBEsol and relaxed in r²SCAN, with rVV10 where that is named. The hybrids HSE06 and DD-RSH-CAM, in our DFT code, start mainly from those and from each other's, and r²SCAN's levels are set against HSE06's band edges, so the three aren't independent. Spin–orbit coupling is left out. Where an element has several sites, members may be on different ones. A value that isn't settled is left out, and the members' own records have further doubts. On 104 measured levels r²SCAN was 14% of the gap off on average, which passed our mark. It missed on 3d metals on a site and in Ge. On 105 measured levels HSE06 was 13% of the gap off on average, which passed our mark. It missed on 3d metals on a site, on interstitials and in Ge. On 98 measured levels DD-RSH-CAM was 16% of the gap off on average, which passed our mark. It missed on 3d metals on a site, on interstitials, in Ge, on single acceptors, on interstitial hydrogen and on 3d metals. The tests of the method as it's run here weren't blind: the calculation, and our rules for which values count, were refined after results on those cases had been seen, though nothing was fitted to them. In earlier blind tests against measurement, all three passed our mark on hydrogen and missed it on single donors, and r²SCAN passed it on 3d metals and missed it on single acceptors. A level in the gap is never negative, so the tally of signs says nothing here."], "members": [{"member": "InN (P6_3mc)", "note": "None is counted, though there may be one, in each method."}, {"member": "InSb (F-43m)", "r²SCAN+rVV10": 0.28, "HSE06": 0.18, "DD-RSH-CAM": 0.19}, {"member": "InAs (F-43m)", "note": "None was found in each method."}, {"member": "In3AlAs4 (P-43m)", "r²SCAN+rVV10": 0.7, "HSE06": 0.63, "DD-RSH-CAM": 0.65}, {"member": "InP (F-43m)", "r²SCAN+rVV10": 0.87, "HSE06": 0.79, "DD-RSH-CAM": 0.84}, {"member": "ZnInGaO4 (R3m)", "note": "None is counted, though there may be one, in r²SCAN and HSE06. It isn't settled in DD-RSH-CAM."}, {"member": "InAl3As4 (P-43m)", "r²SCAN": 1.19, "HSE06": 1.1, "DD-RSH-CAM": 1.15}, {"member": "InAlP2 (P-4m2)", "r²SCAN": 1.12, "HSE06": 1.06, "DD-RSH-CAM": 1.11}, {"member": "InAl3P4 (P-43m)", "r²SCAN": 1.42, "HSE06": 1.35, "DD-RSH-CAM": 1.4}, {"member": "InAl7N8 (Cm)", "r²SCAN": 2.87, "HSE06": 2.74, "DD-RSH-CAM": 3.29}], "agreement": {"margin": 0.05, "all methods": {"on_each_member's_sign": {"agree": 7, "disagree": 0}, "on_each_pair's_order": {"agree": 20, "disagree": 0, "too_close_to_tell": 1}}, "DD-RSH-CAM against HSE06": {"on_each_member's_sign": {"agree": 7, "disagree": 0}, "on_each_pair's_order": {"agree": 20, "disagree": 0, "too_close_to_tell": 1}, "mean_difference": 0.111, "mean_absolute_difference_as_percent_of_the_mean_size": 9.9, "mean_absolute_difference_in_changes_between_members_as_percent_of_their_mean_size": 17.8}, "r²SCAN against HSE06": {"on_each_member's_sign": {"agree": 4, "disagree": 0}, "on_each_pair's_order": {"agree": 5, "disagree": 0, "too_close_to_tell": 1}, "mean_difference": 0.0875, "mean_absolute_difference_as_percent_of_the_mean_size": 5.6, "mean_absolute_difference_in_changes_between_members_as_percent_of_their_mean_size": 4.3}, "r²SCAN+rVV10 against HSE06": {"on_each_member's_sign": {"agree": 3, "disagree": 0}, "on_each_pair's_order": {"agree": 3, "disagree": 0}, "mean_difference": 0.0833, "mean_absolute_difference_as_percent_of_the_mean_size": 15.6, "mean_absolute_difference_in_changes_between_members_as_percent_of_their_mean_size": 4.9}}}, {"quantity": "formation energy from the elements at 0 K, with the Fermi level in mid-gap, in eV", "methods_and_checks": ["The guest comes from its element at 0 K, and any atom that it replaces returns to its own, so no compound limits their chemical potentials. The Fermi level is in the middle of HSE06's gap, and each method has its own lowest charge there. The elements have r²SCAN's structures and magnetic orders in each method, but for weak moments and moves worth under 0.05 eV, and any change that r²SCAN found in a larger supercell is added in each. Unless it's noted otherwise, the r²SCAN and rev-vdW-DF2 values are VASP's, shifted by our DFT code's difference from it on single points in r²SCAN. The HSE06 value comes from the same code and supercells as its levels, with no dispersion forces. The rev-vdW-DF2 value comes from single points in VASP on r²SCAN's structures and spins, at each charge within 0.5 eV of the lowest in r²SCAN. HSE06's and rev-vdW-DF2's formation energies haven't been checked against measurements."], "members": [{"member": "InN (P6_3mc)", "note": "The charge in mid-gap is +3 in r²SCAN, +2 in HSE06, +3 in rev-vdW-DF2. HSE06's value rests on elemental Pt, and a hybrid is poorly suited to a metal with partly filled d bands.", "r²SCAN": 3.11, "HSE06": 3.5, "rev-vdW-DF2": 2.72}, {"member": "InSb (F-43m)", "note": "The charge in mid-gap is +1 in r²SCAN+rVV10, 0 in HSE06, +1 in rev-vdW-DF2. HSE06's value rests on elemental Pt, and a hybrid is poorly suited to a metal with partly filled d bands.", "r²SCAN+rVV10": 1.43, "HSE06": 1.18, "rev-vdW-DF2": 1.13}, {"member": "InAs (F-43m)", "note": "HSE06's value rests on elemental Pt, and a hybrid is poorly suited to a metal with partly filled d bands.", "r²SCAN+rVV10": 1.88, "HSE06": 1.76, "rev-vdW-DF2": 1.21}, {"member": "In3AlAs4 (P-43m)", "note": "HSE06's value rests on elemental Pt, and a hybrid is poorly suited to a metal with partly filled d bands.", "r²SCAN+rVV10": 1.87, "HSE06": 1.56, "rev-vdW-DF2": 1.41}, {"member": "InP (F-43m)", "note": "HSE06's value rests on elemental Pt, and a hybrid is poorly suited to a metal with partly filled d bands.", "r²SCAN+rVV10": 1.86, "HSE06": 1.78, "rev-vdW-DF2": 1.38}, {"member": "ZnInGaO4 (R3m)", "note": "HSE06's value rests on elemental Pt, and a hybrid is poorly suited to a metal with partly filled d bands.", "r²SCAN": 2.57, "HSE06": 2.25, "rev-vdW-DF2": 2.13}, {"member": "InAl3As4 (P-43m)", "note": "HSE06's value rests on elemental Pt, and a hybrid is poorly suited to a metal with partly filled d bands.", "r²SCAN": 2.06, "HSE06": 1.86, "rev-vdW-DF2": 1.84}, {"member": "InAlP2 (P-4m2)", "note": "The charge in mid-gap is −1 in r²SCAN, −1 in HSE06, 0 in rev-vdW-DF2. HSE06's value rests on elemental Pt, and a hybrid is poorly suited to a metal with partly filled d bands.", "r²SCAN": 1.66, "HSE06": 1.48, "rev-vdW-DF2": 1.35}, {"member": "InAl3P4 (P-43m)", "note": "HSE06's value rests on elemental Pt, and a hybrid is poorly suited to a metal with partly filled d bands.", "r²SCAN": 1.76, "HSE06": 1.62, "rev-vdW-DF2": 1.62}, {"member": "InAl7N8 (Cm)", "note": "HSE06's value rests on elemental Pt, and a hybrid is poorly suited to a metal with partly filled d bands.", "r²SCAN": 4.05, "HSE06": 3.86, "rev-vdW-DF2": 3.87}], "agreement": {"margin": 0.1, "all methods": {"on_each_member's_sign": {"agree": 10, "disagree": 0}, "on_each_pair's_order": {"agree": 32, "disagree": 4, "too_close_to_tell": 9}}, "rev-vdW-DF2 against HSE06": {"on_each_member's_sign": {"agree": 10, "disagree": 0}, "on_each_pair's_order": {"agree": 33, "disagree": 4, "too_close_to_tell": 8}, "mean_difference": -0.219, "mean_absolute_difference_as_percent_of_the_mean_size": 10.6, "mean_absolute_difference_in_changes_between_members_as_percent_of_their_mean_size": 31.0}, "r²SCAN against HSE06": {"on_each_member's_sign": {"agree": 6, "disagree": 0}, "on_each_pair's_order": {"agree": 14, "disagree": 0, "too_close_to_tell": 1}, "mean_difference": 0.107, "mean_absolute_difference_as_percent_of_the_mean_size": 9.7, "mean_absolute_difference_in_changes_between_members_as_percent_of_their_mean_size": 20.9}, "r²SCAN+rVV10 against HSE06": {"on_each_member's_sign": {"agree": 4, "disagree": 0}, "on_each_pair's_order": {"agree": 3, "disagree": 0, "too_close_to_tell": 3}, "mean_difference": 0.19, "mean_absolute_difference_as_percent_of_the_mean_size": 12.1, "mean_absolute_difference_in_changes_between_members_as_percent_of_their_mean_size": 41.0}}}]}